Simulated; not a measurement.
{"formula": "Ba2SnO4", "space_group": "I4/mmm", "property": "point defect", "of": {"defect": "interstitial O"}, "method": {"name": "r²SCAN supercell at one k-point, searched from several starting structures in PBEsol, corrected for its size, and set against HSE06's band edges", "program": "VASP 6.6.1, with our DFT code for the band edges and the permittivity, and pydefect 0.10.1 for the correction", "known_error": "This sort of defect wasn't checked systematically, but donors' levels deeper than 0.1 eV were 0.4 eV from measured ones on average, and anion vacancies' 0.6 eV; formation energies were 0.5 eV off for Schottky and Frenkel pairs, nearly all in halides, and a like calculation of neutral oxygen vacancies was 0.8 eV off."}, "notes": ["Charges from +2 to −2 were calculated, in a supercell of 63 atoms whose images lie 11.1 Å apart. There, at one k-point, VASP relaxed 15 defect structures with PBEsol, and then, with r²SCAN, the best at each charge that the defect held. A relaxation stops, often at its first step in the second functional, once it is predicted to gain under 4 meV more in the first or 8 meV in the second, and that gain is counted. One that runs out of steps may have up to 50 meV left. The size correction (after Kumagai and Oba) uses a static permittivity of 12.9 to 19.6 by axis.", "The remaining notes are on the crystal's structure and ground state.", "The gap in r²SCAN is typically 20 to 30% too narrow, by our tests."], "caution": "Some of these results are doubtful; see the notes after them.", "structure": {"cell": {"a": 4.159, "c": 13.311}, "sites": [["Ba", "4e", 0, 0, 0.3538], ["Sn", "2a", 0, 0, 0], ["O", "4c", 0, 0.5, 0], ["O", "4e", 0, 0, 0.1552]], "relaxed_in": "r²SCAN", "starting_structure": "a measured one from the Crystallography Open Database"}, "values": {"host_band_gap_eV": 4.37, "stable_charges": [1, 0, -2], "further_charges_may_be_stable": true, "transition_levels": [{"charges": "+1/0", "above_valence_band_eV": 0.94, "below_conduction_band_eV": 3.44}, {"charges": "0/-2", "above_valence_band_eV": 2.75, "below_conduction_band_eV": 1.63}], "formation_energy_with_fermi_level_at_valence_band_top_eV": {"+1": 1.03, "0": 1.97, "-1": 4.79, "-2": 7.46}, "formation_energy_with_fermi_level_in_mid_gap_eV": 1.97, "growth_for_these_energies": {"favours_the_defect": "most", "chemical_potentials_from_elements_at_0_K_eV": {"O": -1.1}, "in_equilibrium_with": ["O₂ gas at 1000 K and 1 bar"]}, "opposite_growth": {"chemical_potentials_from_elements_at_0_K_eV": {"O": -3.58}, "in_equilibrium_with": ["solid BaO from the Materials Project", "solid BaSn₂ from the Materials Project"], "adds_to_formation_energy_eV": 2.48}, "unpaired_electrons": {"+1": 1, "0": 0, "-2": 0}, "capture_of_a_carrier": {"charge_before": -2, "captures": "hole", "zero_phonon_line_eV": 2.67, "relaxation_energy_eV": 0.97, "mean_phonon_energy_meV": 30, "huang_rhys_factor": 32.1, "classical_barrier_to_nonradiative_capture_eV": 0.75, "emission_peak_if_radiative_eV": 1.7, "emission_width_at_300_K_eV": 0.55}}, "ground_state": {"method": "r²SCAN", "program": "our DFT code", "energy_above_hull_meV_per_atom": 0, "magnetic_order": "none"}, "notes_on_the_results": {"notes": ["Aligned by the mean electrostatic potential, HSE06's valence-band top lies 0.77 eV below r²SCAN's, and its conduction-band bottom 0.16 eV above r²SCAN's, whose gap is 3.44 eV with the supercell's settings. These values leave out spin–orbit coupling, which hardly changes the ground state's gap. Unless it is said below, a deep level stays put while those edges move, so its depth changes by that edge's shift.", "The level (0/−2) takes more than one electron at once, but there the charge −1 lies 0.08 eV higher, so near that a negative U isn't shown.", "At a charge of −2, it has 4 Ba at 2.42 Å and 4 O at 2.80 Å. At a charge of 0, it has 1 O at 1.49 Å. At a charge of +1, with one unpaired electron and 72% of the atoms' spin on two O, it has 1 O at 1.36 Å.", "At a charge of −2 the defect can capture a hole from the valence-band top, which frees 2.67 eV. The atoms then move, by 3.7 amu^½ Å in mass-weighted distance, and give 0.97 eV to phonons, so the emission peaks at 1.70 eV. Of that relaxation, 0.40 eV is the correction for the cell's size, mostly for the ions' polarisation beyond it. The motion and its forces are only those within the cell. By the forces that set off that motion, the phonons' mean energy is 30 meV, and so the Huang–Rhys factor is 32. That makes the band 0.40 eV wide at half its height in the cold, and 0.55 eV at 300 K. The two states' parabolas cross 0.75 eV up, which is the classical barrier to capture without light. Any error in HSE06's gap passes into these energies. This capture is at the level (−1/−2), 2.67 eV above the valence-band top and 1.70 eV below the conduction-band bottom. That isn't among the levels above, since the state at a charge of −1 misses being stable by 0.08 eV where it comes nearest. In that state, with one unpaired electron and 66% of the atoms' spin on one O, it has 3 O at 2.31 to 2.81 Å and 4 Ba at 2.48 to 2.68 Å. Stiff modes rule the phonons' mean energy, so the Huang–Rhys factor is a lower bound. The hole is taken from its band's edge, though by this method it first traps itself in this crystal, by 0.44 eV, which would lower the zero-phonon line by as much. In our tests in GaN, this method's emission peaks were 0.15 to 0.9 eV too low.", "With the Fermi level at the valence-band top, the formation energy is 2.26 eV at a charge of +2. By these runs that charge is never stable, and in a larger cell the defect may not keep it.", "O₂ is taken as no richer than at 1000 K and 1 bar, and all else is at 0 K. With the Fermi level less than 0.64 eV below the conduction-band bottom its energy is below zero, so it would form until it had pushed the Fermi level back.", "Each charge's spin was chosen in PBEsol, at a k-point that splits degenerate levels, so a higher one may be the true one. Only a few of its possible places were calculated, so a lower one may have been missed. Only the nearest neighbours are listed, so longer bonds may be left out. HSE06 often makes so wide a gap too narrow, by a few tenths of an eV or, in the widest, by over 2 eV, so levels may lie further from one edge or both than is given, and one just inside the true gap may be missed. The edges' error also passes into the formation energies of charged states, and of those with a shallow or localised carrier."]}, "run_times": {"this_property": ["Our DFT code, r²SCAN single point (7 atoms, 72 k-points): 4 s on 4 vCPUs (Intel Xeon).", "Our DFT code, HSE06 single point with band energies (7 atoms, 75 k-points, bands at 4 k-points): 42 s on 16 vCPUs (Intel Xeon).", "Our DFT code, r²SCAN single point with band energies (7 atoms, 147 k-points, bands at 4 k-points): 4 s on 4 vCPUs (Intel Xeon).", "Our DFT code, r²SCAN DFPT Γ-point phonons, permittivity and Born charges with their ground state (7 atoms, 72 k-points, 72-point k-mesh for the field's response in a reduced basis): 4.4 min on 4 vCPUs (Intel Xeon).", "pydefect, finite-size charge corrections, 16 runs: 2 to 3 s each on 4 vCPUs (AMD EPYC), summing to 35 s.", "Its runs, timed or not, include those on the perfect crystal, and any on an element, but not those behind its hull of competing phases."]}}